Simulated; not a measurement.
{"formula": "KTlPbSe2", "space_group": "C2/m", "property": "refractive index and optical absorption", "method": {"name": "r²SCAN with spin–orbit coupling, by independent particles, with the shift that would give HSE06's gap without the coupling, and without excitons, local fields or phonons", "program": "dft", "known_error": "In our tests it missed 15 measured gaps of compounds of Tl, Pb or Bi by 0.4 eV on average, mostly too low, and eight refractive indices were 4% too high."}, "notes": ["Each transition is smeared by 0.1 eV, which limits how well an onset is placed.", "The remaining notes are on the crystal's structure and ground state.", "Without spin–orbit coupling, the gap in r²SCAN+rVV10 of a compound of Pb, Bi or Po can be far wider than the real one, as it is in PbTe and Bi₂Te₃.", "With spin–orbit coupling a gap in r²SCAN+rVV10 is usually too narrow, so it needn't be nearer the real one than the gap without."], "values": {"refractive_index_at_long_wavelengths": 2.98, "electronic_permittivity": 8.87, "refractive_index_at_589_nm": 3.37, "refractive_index_at_589_nm_by_polarisation": {"at 25° from a": 3.11, "along b": 3.7, "at 54° from c": 3.44}, "birefringence_at_long_wavelengths": 0.581, "birefringence_at_589_nm": 0.584, "abbe_number": null, "onset_of_direct_absorption_at_1_per_μm_eV": 1.3, "onset_above_band_gap_eV": 0.23, "onset_of_direct_absorption_at_10_per_μm_eV": 1.77, "direct_absorption_at_589_nm_per_μm": 23, "efficiency_of_an_ideal_solar_cell_0.5_μm_thick_by_direct_absorption_percent": 25.4}, "structure": {"cell": {"a": 16.142, "b": 5.348, "c": 8.829, "beta": 119.44}, "sites": [["K", "4i", 0.1228, 0, 0.298], ["Tl", "4i", 0.2534, 0, 0.7962], ["Pb", "4i", 0.4413, 0, 0.249], ["Se", "4i", 0.1196, 0, 0.9235], ["Se", "4i", 0.3581, 0, 0.4616]], "relaxed_in": "r²SCAN+rVV10", "starting_structure": "a calculated one from the Alexandria database"}, "ground_state": {"method": "r²SCAN+rVV10", "program": "dft", "energy_above_hull_meV_per_atom": 73, "magnetic_order": "none"}, "notes_on_the_results": {"notes": ["Every transition is moved up by 0.22 eV, which without the coupling would make the least direct gap 1.40 eV, as in HSE06. The coupling narrows r²SCAN's least direct gap by 0.14 eV, to 1.04 eV, which the shift makes 1.27 eV. It narrows r²SCAN's band gap by 0.24 eV, and the same change turns the 1.31 eV in HSE06 into 1.07 eV.", "Some polarisation reaches 1 per μm at 1.27 eV, and at 1.37 eV all of them do, a spread of 0.10 eV. The first polarisation lies nearly perpendicular to the bc plane and the last along c, 85° apart.", "Up to 8 eV, the mean ε₂, smoothed by 0.1 eV, has a peak of 9.9 at 4.5 eV.", "Light of 589 nm lies above the direct gap, so the index there is the real part of a complex one, which we haven't tested and which can change fast with the wavelength. The mean index doesn't rise from 656 nm to 486, where it is 3.63 and 3.26, so it has no Abbe number.", "Sunlight (AM1.5G) offers 44.9 mA/cm² above the band gap of 1.07 eV, of which a film 500 nm thick on a mirror, with no reflection at its front, absorbs 35.7 by direct transitions. With only the radiative loss of a perfect absorber with that gap, a film's efficiency would be 25.4%.", "Without the coupling, by the same functional and shift, absorption would reach 1 per μm at 1.52 eV, which is 0.21 eV above its band gap of 1.31 eV; the spread between polarisations would be 0.35 eV; at 589 nm the absorption would be 5.0 per μm and the index 3.64; a film's efficiency would be 26.2%."]}, "run_times": {"this_property": ["r²SCAN single point, 2 runs (10 atoms): 11 s (36 k-points) and 28 s (120 k-points) on 4 vCPUs (Intel Xeon).", "r²SCAN single point with band energies (10 atoms, 36 k-points, bands at 87 k-points): 11 s on 16 vCPUs (Intel Xeon).", "r²SCAN single point with band energies, 2 runs (10 atoms, 36 k-points): 25 s (bands at 30 k-points) and 33 s (bands at 49 k-points) on 4 vCPUs (Intel Xeon).", "HSE06 single point with band energies (10 atoms, 45 k-points, bands at 7 k-points): 49 s on 16 vCPUs (Intel Xeon).", "r²SCAN+SOC single point with band energies (10 atoms, 36 k-points, with a search for the band edges over many further k-points): 43 s on 16 vCPUs (Intel Xeon).", "r²SCAN+SOC single point with independent-particle optics (10 atoms, 108 k-points, 864-point k-mesh for the optics, 252 bands): 6.6 min on 16 vCPUs (Intel Xeon).", "r²SCAN single point with independent-particle optics (10 atoms, 108 k-points, 864-point k-mesh for the optics, 126 bands): 1.7 min on 16 vCPUs (Intel Xeon).", "r²SCAN single point with independent-particle optics (10 atoms, 48 k-points, 126 bands, k·p interpolation between the k-points): 1.7 min on 4 vCPUs (Intel Xeon).", "Together these used 2.9 vCPU-hours."]}}